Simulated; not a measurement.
{"formula": "Sm2TiO5", "space_group": "Pnma", "property": "band gap", "method": {"name": "HSE06, without phonons or spin–orbit coupling", "program": "our DFT code"}, "notes": ["HSE06's band edges were sought on its k-mesh, at points where the ground state's bands lie at or near their edges, and where its own levels pointed to a narrower gap. So a place that symmetry doesn't fix is usually taken from those bands, and is only rough.", "Real 4f levels can lie within the gap, and absorb light below it.", "Coordinates of k are in the reciprocal axes of the conventional cell.", "The remaining notes are on the crystal's structure and ground state.", "Sm is calculated as trivalent, with its 4f electrons held in the core, so their moment and levels are left out. Its PAW file is pslibrary's, regenerated with an added f projector that was set by agreement with VASP.", "Sm's empty 4f level may really lie below the conduction band, and narrow the gap."], "caution": "The crystal's structure or ground state is in some doubt; see the notes after the results.", "structure": {"cell": {"a": 10.581, "b": 3.78, "c": 11.397}, "sites": [["Sm", "4c", 0.1096, 0.25, 0.2215], ["Sm", "4c", 0.1375, 0.25, 0.5557], ["Ti", "4c", 0.1789, 0.25, 0.8778], ["O", "4c", 0.0156, 0.25, 0.8434], ["O", "4c", 0.2232, 0.25, 0.0384], ["O", "4c", 0.2621, 0.25, 0.7298], ["O", "4c", 0.2646, 0.25, 0.3805], ["O", "4c", 0.4921, 0.25, 0.1044]], "relaxed_in": "r²SCAN", "starting_structure": "a calculated one from the Materials Project"}, "values": {"band_gap_eV": 5.19, "gap_type": "indirect", "valence_top_at": "near k = (0.37, 0.36, 0)", "conduction_bottom_at": "Γ", "least_direct_gap_eV": 5.28, "least_direct_gap_at": "Γ"}, "measured": ["Measured on Sm2TiO5 (Pnma): optical gap 4.7 eV (film, 298 K, oxidised Sm/TiO2 bilayer on quartz, Tauc plot)."], "ground_state": {"method": "r²SCAN", "program": "our DFT code", "energy_above_hull_meV_per_atom": 0, "band_gap_eV": 3.88, "magnetic_order_without_4f_moments": "none"}, "notes_on_the_results": {"notes": ["The remaining notes are on the crystal's structure and ground state.", "Learned potentials relaxed some other structures of this formula and put them higher, and DFT didn't calculate them, so one may still be lower."], "on_the_method": {"known_error": "In our tests on 35 oxides of early transition metals to which it gave over 4 eV, HSE06's gap was always wider than the measured one, mostly an edge of absorption, by 1.0 eV on average."}}, "run_times": {"this_property": ["Our DFT code, HSE06 single point with band energies (32 atoms, 12 k-points, bands at 5 k-points): 5.3 min on 16 vCPUs (AMD EPYC)."]}}